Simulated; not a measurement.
{"formula": "Y2InAs", "space_group": "R-3m", "property": "optical response and colour of a metal", "method": {"name": "r²SCAN+rVV10", "program": "dft", "known_error": "In our tests on 21 metals, its reflectance near 633 nm missed the measured one by 4 percentage points in the median, but by 19 to 28 in copper, TiN and AuAl₂, and in an earlier test by 38 in VN."}, "notes": ["The spectrum is that of independent particles, without local fields or spin–orbit coupling. The free electrons' damping isn't calculated, but taken as 0.1 eV. The transitions between bands are smeared by 0.1 eV, and their lifetimes, which would smooth peaks and dips, are left out.", "A reflectance is a flat surface's at normal incidence, and the colour is that of its mirror reflection in daylight. They and ε are means over polarisations. The film is free-standing and has that mean ε, and the sunlight is AM1.5G. The sphere is far smaller than the wavelength, and a value for a range is a mean over photon energy.", "The lowest plasmon is taken as the first energy at which ε₁ rises through zero with an ε₂ under 2, or under 5 if that zero is sharp. The strongest peak of energy loss can lie far higher. Over 8 eV ε₁ often grazes zero, so the plasmon can be many eV wide, and another zero could have counted. Its energy hasn't been tested against measurement."], "structure": {"cell": {"a": 3.978, "c": 23.645}, "sites": [["Y", "6c", 0, 0, 0.2375], ["In", "3a", 0, 0, 0], ["As", "3b", 0, 0, 0.5]], "relaxed_in": "r²SCAN+rVV10", "starting_structure": "a calculated one from the Alexandria database"}, "values": {"unscreened_plasma_energy_of_free_electrons_eV": 3.99, "least_unscreened_plasma_energy_over_polarisations_eV": 3.25, "polarisation_of_plasmon_and_onset": "across c", "lowest_plasmon_eV": 13.98, "interband_onset_eV": null, "reflectance_percent": {"450 nm": 40, "550 nm": 42, "633 nm": 41, "650 nm": 40}, "permittivity_at_633_nm": {"ε1": 6.4, "ε2": 13}, "interband_ε2": {"0.5 eV": 11, "0.75 eV": 11, "1 eV": 15, "1.25 eV": 12, "1.5 eV": 9.1, "2 eV": 13, "3 eV": 11, "5 eV": 7.3}, "colour_CIELAB": {"L*": 71, "a*": 0, "b*": 2, "C*": 2}, "sunlight_absorbed_by_an_opaque_piece_percent": 55, "daylight_through_a_10_nm_film_percent": 34, "width_of_hyperbolic_range_eV": 0.0, "absorption_of_a_small_sphere_in_water_um2_per_um3": {"400 to 700 nm": 17, "700 to 1350 nm": 9.0}, "mean_interband_ε2_from_800_to_2500_nm": 12}, "ground_state": {"method": "r²SCAN+rVV10", "program": "dft", "energy_above_hull_meV_per_atom": 106, "magnetic_order": "none"}, "notes_on_the_results": {"notes": ["The free electrons' plasma energy is 3.99 eV (4.3 across c and 3.2 along c). The plasmon is given for light polarised across c, where the crystal conducts best. That polarisation's ε₁ first rises through zero at 1.36 eV, but with an ε₂ of 9.4 that is too damped to count as a plasmon. The lowest zero that is sharp, or has little loss, is the plasmon at 13.98 eV.", "Up to 8 eV, the mean ε₂ of the transitions between bands has local peaks of 15 at 1.0 eV and 14 at 2.1 eV. For light polarised across c, the ε₂ of the transitions between bands is already over 1 at 0.3 eV, the lowest energy that is looked at, so no onset is given. A clear window, in which it stays under 1 just above the plasmon, is looked for only where the plasmon lies under 5 eV.", "At 633 nm, depending on the polarisation, it reflects 40% across c and 43% along c, a contrast of 3 points.", "Between 0.5 and 5 eV, a small sphere of it in water absorbs with its most prominent peak at 1.35 eV, where its cross-section for each volume is 13 μm² per μm³ and ε is −0.31 + 9.6i for the polarisation that absorbs most. By 5 eV that cross-section has risen further, to 66. The sphere's plasmon needs ε₁ near −3.5 and a small ε₂.", "From 3.76 eV to 4.31 eV, ε₁ is negative for one polarisation and positive for another, and that is the widest of several such stretches. But to count as hyperbolic it has to be larger in size than ε₂ in both, and no such range is 0.05 eV wide. Within that stretch it comes nearest at 3.96 eV, where ε is −1.3 + 7.8i across c and 1.9 + 8.9i along c."]}, "run_times": {"this_property": ["r²SCAN+rVV10 single point with independent-particle optics (4 atoms, 578 k-points, 289-point k-mesh for the optics, 67 bands, k·p interpolation between the k-points): 30 s on 4 vCPUs (Intel Xeon)."]}}